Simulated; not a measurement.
{"formula": "ScCrO2Cl2", "space_group": "Pmm2", "property": "magnetic ground state among collinear orders", "method": {"name": "r²SCAN+U+rVV10 (U = 1 eV on Cr)", "program": "dft", "known_error": "On oxides and halides with a U in our tests, it told rightly whether a magnet has a net moment or is an antiferromagnet in 158 of 184, missed measured ordered moments by 0.3 μB on average, and gave an order to 10 of 11 that really have none. Its competing phases and elements may have used any of our builds. Put on one zero, their energies agreed within 0.13 meV per atom in nine of ten, but about one magnetic run in fifty ended in another state."}, "notes": ["The moments are spins alone, and a site's is that within a sphere whose radius is about 0.4 of its atom's shortest bond.", "In our tests on oxides, the gap in r²SCAN with a U missed measured ones by 0.5 eV on average, and was about as often too wide as too narrow."], "caution": "Some of these results are doubtful; see the notes after them.", "values": {"magnetic_order": "ferromagnetic", "kind_of_order_is_decided_in_this_method": false, "net_moment_μB_per_formula_unit": 3.0, "magnetisation_T": 0.34, "site_moments_μB": {"Cr": 2.49}, "list_of_orders": [{"order": "spins opposed in none of the Cr–Cr pairs at 3.32 Å, none at 3.92 Å and all at 7.88 Å", "energy_meV_per_magnetic_atom": 0.0}, {"order": "spins opposed in none of the Cr–Cr pairs at 3.32 Å, none at 3.92 Å and half at 7.88 Å", "energy_meV_per_magnetic_atom": 0.0}, {"order": "parallel spins", "energy_meV_per_magnetic_atom": 0}, {"order": "spins opposed in half of the Cr–Cr pairs at 3.32 Å, none at 3.92 Å and none at 7.88 Å", "energy_meV_per_magnetic_atom": 3.8}, {"order": "spins opposed in none of the Cr–Cr pairs at 3.32 Å, all at 3.92 Å and all at 7.88 Å", "energy_meV_per_magnetic_atom": 20}]}, "structure": {"cell": {"a": 3.324, "b": 3.918, "c": 7.875}, "sites": [["Sc", "1a", 0, 0, 0], ["Cr", "1d", 0.5, 0.5, 0.2251], ["O", "1b", 0, 0.5, 0.072], ["O", "1c", 0.5, 0, 0.1668], ["Cl", "1b", 0, 0.5, 0.435], ["Cl", "1c", 0.5, 0, 0.7661]], "relaxed_in": "r²SCAN+U+rVV10 (U = 1 eV on Cr)", "starting_structure": "a calculated one from the Open Quantum Materials Database"}, "ground_state": {"method": "r²SCAN+U+rVV10", "program": "dft", "energy_above_hull_meV_per_atom": 53}, "notes_on_the_results": {"notes": ["By their coarse meshes of k-points, the list's energies can be several meV off.", "The magnetic order is undecided, since the lowest states are too close to rank with confidence. One of them has opposed spins and no net moment, and the values are for another. The pairs that O bridges at over 140° are Cr–O–Cr at 3.92 Å (154°).", "This is the lowest state found from 13 collinear starts. The list's distances and energies, per Cr, are from rougher runs with fewer k-points, on the structure relaxed from parallel spins. With the full k-points, and relaxed only where that promised a gain, the best other state lies within 0.1 meV per Cr of it. The gap depends on the order: in r²SCAN+U+rVV10 and on the same k-points, another state, with opposed spins and no net moment, has a gap that is 0.06 eV wider. The list leaves out further states, from +3.8 up."]}}